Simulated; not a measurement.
{"formula": "Ca2GaSn2", "space_group": "P4/mbm", "property": "optical response and colour of a metal", "method": {"name": "r²SCAN", "program": "dft", "known_error": "In our tests on 21 metals, its reflectance near 633 nm missed the measured one by 4 percentage points in the median, but by 19 to 28 in copper, TiN and AuAl₂, and in an earlier test by 38 in VN."}, "notes": ["The spectrum is that of independent particles, without local fields or spin–orbit coupling. The free electrons' damping isn't calculated, but taken as 0.1 eV. The transitions between bands are smeared by 0.1 eV, and their lifetimes, which would smooth peaks and dips, are left out.", "A reflectance is a flat surface's at normal incidence, and the colour is that of its mirror reflection in daylight. They and ε are means over polarisations. The film is free-standing and has that mean ε, and the sunlight is AM1.5G. The sphere is far smaller than the wavelength, and a value for a range is a mean over photon energy. The dip is the lowest clear local minimum from 390 to 750 nm, and its place is only rough.", "The lowest plasmon is taken as the first energy at which ε₁ rises through zero with an ε₂ under 2, or under 5 if that zero is sharp. The strongest peak of energy loss can lie far higher. Over 8 eV ε₁ often grazes zero, so the plasmon can be many eV wide, and another zero could have counted. Its energy hasn't been tested against measurement."], "values": {"unscreened_plasma_energy_of_free_electrons_eV": 4.27, "least_unscreened_plasma_energy_over_polarisations_eV": 3.19, "polarisation_of_plasmon_and_onset": "across c", "lowest_plasmon_eV": 11.98, "interband_onset_eV": null, "reflectance_percent": {"450 nm": 51, "550 nm": 54, "633 nm": 54, "650 nm": 53}, "permittivity_at_633_nm": {"ε1": -0.21, "ε2": 19}, "dip_in_reflectance": {"wavelength_nm": 460, "reflectance_percent": 50}, "interband_ε2": {"0.5 eV": 57, "0.75 eV": 48, "1 eV": 39, "1.25 eV": 22, "1.5 eV": 16, "2 eV": 19, "3 eV": 12, "5 eV": 6.1}, "plasmonic_quality_−ε1/ε2_at_633_nm": 0.01, "colour_CIELAB": {"L*": 78, "a*": 0, "b*": 2, "C*": 2}, "sunlight_absorbed_by_an_opaque_piece_percent": 42, "daylight_through_a_10_nm_film_percent": 25, "width_of_hyperbolic_range_eV": 0.16, "absorption_of_a_small_sphere_in_water_um2_per_um3": {"400 to 700 nm": 14, "700 to 1350 nm": 6.7}, "mean_interband_ε2_from_800_to_2500_nm": 35}, "structure": {"cell": {"a": 7.522, "c": 4.807}, "sites": [["Ca", "4g", 0.1695, 0.6695, 0], ["Ga", "2b", 0, 0, 0.5], ["Sn", "4h", 0.3622, 0.8622, 0.5]], "relaxed_in": "r²SCAN", "starting_structure": "a calculated one from the Alexandria database"}, "ground_state": {"method": "r²SCAN", "program": "dft", "energy_above_hull_meV_per_atom": 138, "magnetic_order": "none"}, "notes_on_the_results": {"notes": ["The free electrons' plasma energy is 4.27 eV (4.7 across c and 3.2 along c). The plasmon is given for light polarised across c, where the crystal conducts best. With the transitions between bands, the lowest plasmon lies at 11.98 eV, where that polarisation's ε₁ rises through zero and ε₂, with the free electrons' part, is 0.30.", "Up to 8 eV, the mean ε₂ of the transitions between bands has a local peak of 58 at 0.5 eV. For light polarised across c, the ε₂ of the transitions between bands is already over 1 at 0.3 eV, the lowest energy that is looked at, so no onset is given. A clear window, in which it stays under 1 just above the plasmon, is looked for only where the plasmon lies under 5 eV.", "At 633 nm, by axis, ε is −5.6 + 22i across c and 10 + 14i along c. Depending on the polarisation, it reflects 60% across c and 42% along c, a contrast of 18 points.", "Between 0.5 and 5 eV, a small sphere of it in water absorbs with its most prominent peak at 1.15 eV, where its cross-section for each volume is 8.5 μm² per μm³ and ε is −1.7 + 5.2i for the polarisation that absorbs most. By 5 eV that cross-section has risen further, to 113. The sphere's plasmon needs ε₁ near −3.5 and a small ε₂.", "From 3.20 eV to 3.36 eV the crystal is hyperbolic: ε₁ is negative for one polarisation and positive for another, and in both larger in size than ε₂. The loss matters least at 3.28 eV, where ε is −13 + 8.7i across c and 7.5 + 6.2i along c. Its lower end is set by the positive ε₁, and just beyond it ε is 5.6 + 5.7i along c. Its upper end is set by the positive ε₁, and just beyond it ε is 8.2 + 8.3i along c."]}, "run_times": {"this_property": ["r²SCAN single point with independent-particle optics (10 atoms, 216 k-points, 157 bands, k·p interpolation between the k-points): 2.3 min on 4 vCPUs (Intel Xeon)."]}}